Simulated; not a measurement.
{"material": "amorphous SiO₂/largely crystalline HfO₂ with an oxide layer of 75% Al and 25% Eu", "family": "dipole layers between amorphous silica and largely crystalline hafnia", "design": {"dopant": "Eu", "codopant": "Al", "share": 75}, "added_cations_1e14_per_cm2": {"Al": 5.44, "Eu": 1.81}, "method": "Learned potentials made this structure. NEP89 quenched the two films, and PET-MAD relaxed them, and then, with every mass set to 25 u, melted the middle of the stack at 5000 K, held it at 3200 K for 4.5 ps, cooled it to 1400 K in 9 ps and then to 100 K, and relaxed it. r²SCAN in VASP at 420 eV (PAW, Γ point, dipole correction) then relaxed it for up to 12 steps, towards 0.12 eV/Å. Atoms tagged 0 stayed where the potentials put them, and those tagged 2 moved as one body. A threshold shift is the vacuum step of a blank, which is the same stack with a layer of HfO₂, less this stack's. The learned potential is poor for open 4f shells, so it melted Y in place of Eu, and only the DFT relaxation tells the two apart. There Eu is trivalent, with its 4f electrons held in the core, so their levels are left out of the gap. Our DFT code has no PAW file of Eu, Gd or Yb with 4f in the core, so VASP calculated these cells. The undoped ones are our DFT code's.", "check_against_measurements": "This method missed its check: for six elements, differences between mean shifts were 0.32 V off, where 0.25 was allowed and predicting no change gives 0.44. That supports a large change's direction, and not its size. The other quantities are unchecked. Measured with Al alone, in other stacks: +40 mV for each 10¹⁴/cm² (Suarez-Segovia et al., IEEE Electron Device Letters), and +0.12 V for 0.56 nm of its oxide (Zheng et al., IEEE Transactions on Electron Devices, 2022). No measured shift was compared for Eu.", "limits": "There is no silicon channel, gate metal or fixed charge, and the layer was put at the interface by hand. The potentials have no explicit long-range electrostatics. PET-MAD's energies favour large dipoles more than r²SCAN's do, so it probably exaggerates differences between layers. The slab's free faces can set its gap. The melt's height is fixed by an assumed volume for each oxide, which the added thickness mostly repeats.", "note": "This is one small glass. Its step scatters from glass to glass by 0.6 to 1.2 V, depending on the layer, so only the mean of many is a prediction. A state's shares are of its weight inside VASP's PAW spheres, and another division would give other shares.", "zero_of_the_shifts": "The blank only adds HfO₂ to HfO₂, which should shift nothing, yet its vacuum step lies 0.26 ± 0.05 V from that of the stack with no layer, for an unknown cause. So the zero of these shifts is unsure by about that much, and those from the blank were mostly more negative than the measured ones.", "threshold_shift_of_all_cells_V": {"mean": 0.061, "standard_error": 0.088, "cells": 125, "mean_from_the_stack_with_no_layer": 0.329}, "left_out_of_the_mean_because": "the gap was under 0.2 eV", "r2SCAN": {"vacuum_step_hafnia_less_silica_eV": -3.968, "slab_gap_eV": 0.067, "highest_filled_state_shares": {"O": 0.97, "Si": 0.03, "Hf": 0.0, "Al": 0.0, "Eu": 0.0}, "lowest_empty_state_shares": {"O": 0.15, "Si": 0.0, "Hf": 0.85, "Al": 0.0, "Eu": 0.0}, "threshold_shift_V": 2.375, "largest_force_left_eV_per_angstrom": 0.576, "dopants": {"Al": {"effective_coordination_number": 4.14, "oxygen_bond_angstrom": 1.815, "share_of_its_oxygens_on_Si": 0.55, "share_of_its_oxygens_on_Hf": 0.5}, "Eu": {"effective_coordination_number": 4.07, "oxygen_bond_angstrom": 2.295, "share_of_its_oxygens_on_Si": 0.89, "share_of_its_oxygens_on_Hf": 0.11}}, "Si_O_Si_bridges": 39, "oxygens_on_one_Si": 18, "O_O_bonds": 0}, "structure_from_the_learned_potentials": {"cell_angstrom": [10.5, 10.5, 29.0], "elements": "O O O Si O Si O Si O O O Si Si O Si O Si O O Si O O O Si Si O O O Si Si O Si O Si O Si O Si O Si O O Si O Si O O O O Si O O O O O O O O O O Si O Si O Si O O O O O Si O O O O O Hf O Hf Hf Hf Hf O O O O Hf O O Hf O O Hf O O Hf O O Hf O O O Hf O O O O Hf O Hf Hf O O O Hf O Hf O Hf O Hf O O Hf O O O O O O O O O O Hf Hf O Hf O Hf O O Hf O Al O Eu O Eu O O O Al Al Al Al O O O Al O O O O", "tags": "00010110010111000001011011011100011010101001101101001010110000110101000111112111221121212222221222112111212122122211121211122221211211212212211211111111111111111111", "positions_angstrom": [[5.747, 2.725, 7.831], [1.735, 3.892, 5.862], [0.318, 4.396, 8.009], [6.26, 3.048, 9.355], [6.294, 5.914, 7.691], [3.727, 4.164, 10.844], [2.47, 4.177, 9.806], [0.259, 4.372, 6.381], [9.318, 0.576, 5.601], [8.721, 3.783, 15.975], [5.131, 6.697, 5.595], [9.569, 8.139, 11.685], [0.999, 4.743, 9.436], [9.783, 1.313, 10.172], [8.843, 1.992, 6.261], [10.344, 5.91, 5.978], [7.461, 5.685, 8.793], [9.013, 8.357, 6.24], [1.593, 8.544, 7.965], [2.223, 4.673, 14.589], [6.5, 4.325, 5.64], [5.525, 8.711, 10.158], [0.222, 8.487, 10.528], [5.953, 2.95, 6.242], [1.412, 7.956, 9.501], [6.002, 7.198, 12.334], [3.918, 0.04, 8.827], [7.279, 4.299, 13.958], [7.246, 3.396, 15.273], [4.195, 8.924, 9.229], [9.634, 3.344, 5.771], [9.035, 6.769, 6.442], [1.346, 0.962, 8.633], [2.38, 2.186, 12.676], [3.157, 8.927, 15.912], [6.416, 5.857, 6.062], [8.048, 8.594, 11.268], [2.049, 9.017, 6.482], [6.606, 1.776, 10.213], [10.226, 0.905, 8.664], [7.105, 6.519, 10.099], [4.352, 7.884, 7.934], [3.193, 3.701, 6.59], [1.161, 6.363, 9.485], [6.642, 7.793, 10.969], [0.735, 9.336, 5.625], [2.877, 8.417, 10.128], [3.714, 5.566, 11.669], [9.304, 1.963, 7.83], [4.619, 8.408, 15.335], [8.743, 6.346, 8.015], [9.842, 10.011, 7.937], [2.594, 0.803, 13.49], [4.4, 3.028, 5.677], [9.996, 9.068, 13.019], [3.531, 5.275, 7.071], [5.092, 3.994, 10.03], [3.605, 2.878, 11.874], [7.236, 1.981, 5.926], [2.794, 10.474, 6.589], [9.833, 9.723, 6.337], [7.792, 6.409, 5.487], [10.258, 2.514, 11.172], [4.057, 8.122, 13.796], [3.943, 6.858, 6.698], [1.197, 1.919, 11.638], [7.516, 4.09, 9.11], [9.563, 6.627, 12.251], [2.828, 7.73, 5.884], [3.059, 2.506, 7.712], [2.815, 0.906, 7.942], [4.125, 8.033, 18.025], [2.267, 0.215, 19.575], [9.238, 0.206, 19.447], [0.304, 7.807, 17.649], [0.538, 2.791, 17.861], [0.509, 5.617, 23.083], [4.063, 0.034, 17.88], [9.28, 3.951, 17.932], [0.53, 1.354, 19.363], [2.26, 8.281, 21.978], [7.508, 5.618, 23.083], [2.224, 2.737, 19.808], [0.633, 8.165, 15.166], [7.509, 6.87, 21.499], [5.804, 0.235, 19.699], [9.258, 8.281, 21.981], [7.389, 0.105, 17.682], [7.506, 4.146, 21.695], [5.755, 3.03, 21.985], [0.507, 9.396, 21.695], [9.257, 4.47, 23.51], [7.51, 0.365, 23.089], [7.506, 1.619, 21.507], [5.801, 9.482, 15.798], [0.508, 0.364, 23.089], [5.763, 9.718, 23.51], [2.258, 4.467, 23.512], [2.258, 3.956, 18.04], [5.761, 2.729, 19.883], [7.511, 9.398, 21.692], [5.848, 4.031, 16.075], [7.533, 6.657, 19.406], [0.418, 5.351, 17.439], [5.753, 1.662, 23.461], [5.498, 6.931, 15.737], [2.256, 6.91, 23.45], [0.459, 6.617, 19.316], [5.758, 6.912, 23.452], [4.007, 5.617, 23.081], [5.782, 4.006, 18.252], [4.005, 4.144, 21.692], [9.256, 9.716, 23.513], [9.26, 1.66, 23.461], [2.394, 9.323, 18.043], [9.247, 5.449, 19.432], [5.719, 9.358, 18.259], [2.255, 1.657, 23.463], [9.303, 9.35, 17.953], [5.755, 4.472, 23.507], [3.999, 1.398, 19.433], [5.86, 8.017, 19.838], [8.713, 9.688, 15.71], [2.256, 3.027, 21.988], [0.508, 6.869, 21.497], [4.008, 6.87, 21.497], [2.26, 9.715, 23.508], [9.235, 8.033, 19.708], [9.26, 6.91, 23.455], [7.439, 8.005, 17.718], [2.171, 8.008, 19.693], [0.508, 1.617, 21.505], [2.231, 5.477, 19.38], [2.802, 4.217, 16.046], [9.256, 3.029, 21.986], [4.036, 6.607, 19.388], [4.005, 1.618, 21.505], [5.761, 8.281, 21.978], [0.576, 10.368, 17.746], [4.01, 0.364, 23.088], [4.013, 9.397, 21.694], [7.481, 2.869, 18.036], [7.532, 1.42, 19.43], [0.508, 4.144, 21.695], [0.231, 6.652, 16.089], [5.8, 5.478, 19.672], [9.289, 4.772, 13.328], [7.393, 5.501, 17.619], [2.043, 9.302, 13.887], [9.303, 2.717, 19.786], [3.677, 5.537, 14.286], [10.498, 4.023, 10.502], [7.225, 0.168, 15.867], [7.296, 6.782, 16.368], [4.5, 5.218, 15.89], [9.505, 8.535, 14.626], [7.063, 1.772, 15.278], [9.377, 2.875, 12.45], [4.029, 2.857, 18.024], [4.476, 6.56, 12.842], [8.864, 6.95, 15.467], [1.872, 3.422, 13.678], [4.228, 5.393, 17.678], [0.861, 5.544, 14.75]]}, "structure_after_r2SCAN": {"cell_angstrom": [10.5, 10.5, 29.0], "elements": "O O O Si O Si O Si O O O Si Si O Si O Si O O Si O O O Si Si O O O Si Si O Si O Si O Si O Si O Si O O Si O Si O O O O Si O O O O O O O O O O Si O Si O Si O O O O O Si O O O O O Hf O Hf Hf Hf Hf O O O O Hf O O Hf O O Hf O O Hf O O Hf O O O Hf O O O O Hf O Hf Hf O O O Hf O Hf O Hf O Hf O O Hf O O O O O O O O O O Hf Hf O Hf O Hf O O Hf O Al O Eu O Eu O O O Al Al Al Al O O O Al O O O O", "tags": "00010110010111000001011011011100011010101001101101001010110000110101000111112111221121212222221222112111212122122211121211122221211211212212211211111111111111111111", "positions_angstrom": [[5.747, 2.725, 7.831], [1.735, 3.892, 5.862], [0.318, 4.396, 8.009], [6.241, 3.036, 9.374], [6.294, 5.914, 7.691], [3.779, 4.388, 10.679], [2.421, 4.274, 9.777], [0.259, 4.372, 6.381], [9.318, 0.576, 5.601], [8.679, 4.222, 15.586], [5.131, 6.697, 5.595], [9.587, 8.505, 11.452], [0.941, 4.809, 9.436], [9.81, 1.289, 10.185], [8.843, 1.992, 6.261], [10.344, 5.91, 5.978], [7.461, 5.685, 8.793], [9.013, 8.357, 6.24], [1.593, 8.544, 7.965], [2.161, 5.109, 14.221], [6.5, 4.325, 5.64], [5.555, 8.773, 10.055], [0.304, 8.76, 10.381], [5.953, 2.95, 6.242], [1.442, 8.002, 9.476], [6.085, 7.458, 12.248], [3.918, 0.04, 8.827], [7.304, 4.676, 13.492], [7.218, 3.817, 14.824], [4.206, 8.95, 9.178], [9.634, 3.344, 5.771], [9.035, 6.769, 6.442], [1.346, 0.962, 8.633], [2.435, 2.515, 12.565], [3.13, 9.314, 15.507], [6.416, 5.857, 6.062], [8.069, 8.84, 10.986], [2.049, 9.017, 6.482], [6.496, 1.843, 10.306], [10.226, 0.905, 8.664], [7.18, 6.578, 10.096], [4.352, 7.884, 7.934], [3.193, 3.701, 6.59], [1.047, 6.436, 9.554], [6.719, 7.938, 10.83], [0.735, 9.336, 5.625], [2.907, 8.432, 10.134], [3.774, 5.868, 11.366], [9.304, 1.963, 7.83], [4.592, 8.846, 14.896], [8.743, 6.346, 8.015], [9.842, 10.011, 7.937], [2.67, 1.255, 13.565], [4.4, 3.028, 5.677], [9.96, 9.576, 12.68], [3.531, 5.275, 7.071], [5.09, 4.164, 9.84], [3.692, 3.201, 11.838], [7.236, 1.981, 5.926], [2.794, 10.474, 6.589], [9.833, 9.723, 6.337], [7.792, 6.409, 5.487], [10.307, 2.479, 11.159], [4.051, 8.57, 13.356], [3.943, 6.858, 6.698], [1.334, 1.982, 11.504], [7.516, 4.09, 9.11], [9.647, 7.056, 12.14], [2.828, 7.73, 5.884], [3.059, 2.506, 7.712], [2.815, 0.906, 7.942], [4.103, 8.507, 17.628], [2.251, 0.679, 19.084], [9.203, 0.67, 18.975], [0.202, 8.241, 17.219], [0.504, 3.233, 17.428], [0.484, 6.034, 22.616], [4.046, 0.503, 17.413], [9.252, 4.4, 17.482], [0.501, 1.775, 18.893], [2.235, 8.699, 21.511], [7.483, 6.035, 22.616], [2.187, 3.18, 19.373], [0.615, 8.609, 14.771], [7.484, 7.288, 21.032], [5.768, 0.686, 19.244], [9.233, 8.698, 21.514], [7.339, 0.574, 17.244], [7.481, 4.564, 21.228], [5.73, 3.448, 21.518], [0.482, 9.814, 21.228], [9.232, 4.887, 23.043], [7.484, 0.783, 22.622], [7.481, 2.037, 21.04], [5.785, 9.907, 15.375], [0.483, 0.782, 22.622], [5.738, 10.136, 23.044], [2.233, 4.885, 23.046], [2.209, 4.402, 17.615], [5.732, 3.174, 19.439], [7.486, 9.816, 21.225], [5.832, 4.483, 15.64], [7.502, 7.117, 18.948], [0.404, 5.796, 17.035], [5.728, 2.08, 22.994], [5.467, 7.364, 15.314], [2.231, 7.328, 22.984], [0.425, 7.072, 18.862], [5.733, 7.33, 22.986], [3.982, 6.035, 22.614], [5.758, 4.47, 17.813], [3.98, 4.562, 21.226], [9.231, 10.134, 23.046], [9.234, 2.078, 22.994], [2.397, 9.78, 17.527], [9.209, 5.907, 18.975], [5.69, 9.814, 17.793], [2.23, 2.075, 22.997], [9.279, 9.794, 17.475], [5.73, 4.889, 23.04], [3.977, 1.841, 18.963], [5.848, 8.477, 19.395], [8.705, 10.125, 15.351], [2.231, 3.445, 21.521], [0.483, 7.287, 21.031], [3.983, 7.288, 21.031], [2.235, 10.133, 23.041], [9.198, 8.482, 19.289], [9.235, 7.328, 22.988], [7.398, 8.466, 17.29], [2.119, 8.467, 19.221], [0.483, 2.035, 21.039], [2.214, 5.935, 18.933], [2.78, 4.629, 15.661], [9.231, 3.447, 21.52], [4.008, 7.051, 18.93], [3.98, 2.036, 21.039], [5.736, 8.699, 21.512], [0.55, 10.804, 17.306], [3.985, 0.782, 22.622], [3.988, 9.815, 21.228], [7.455, 3.345, 17.641], [7.495, 1.86, 18.968], [0.483, 4.562, 21.229], [0.155, 7.092, 15.651], [5.773, 5.931, 19.239], [9.375, 4.912, 12.763], [7.349, 5.966, 17.189], [1.975, 9.712, 13.3], [9.28, 3.159, 19.351], [3.579, 6.016, 13.933], [10.451, 4.095, 10.579], [7.194, 0.594, 15.41], [7.246, 7.247, 15.933], [4.476, 5.659, 15.465], [9.479, 8.964, 14.241], [7.02, 2.208, 14.894], [9.468, 2.739, 12.484], [3.998, 3.341, 17.618], [4.444, 6.961, 12.5], [8.825, 7.426, 15.108], [1.746, 3.868, 13.317], [4.219, 5.869, 17.241], [0.817, 5.976, 14.396]]}, "run_times": ["melt and quench of 2 cells with the learned potential PET-MAD, 64 runs (164 atoms): 3,118 to 6,490 s each on 4 vCPUs (AMD EPYC).", "r²SCAN relaxation in VASP, 128 runs (164 atoms): 824 to 10,440 s each on 16 vCPUs (AMD EPYC, Intel Xeon).", "HSE06 single point in VASP, 4 runs (164 atoms): 1,146 to 2,116 s each on 16 vCPUs (AMD EPYC)."]}